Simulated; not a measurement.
{"formula": "SnO", "space_group": "P4/nmm", "property": "point defect", "of": {"defect": "O vacancy"}, "method": {"name": "HSE06 supercell at one k-point, with the atoms relaxed from where r²SCAN+rVV10 left them after a search in PBEsol, and corrected for its size, with r²SCAN+rVV10's changes of energy in a larger supercell of 100 atoms", "program": "VASP 6.6.1, with our DFT code for the band gap and the permittivities, our DFT code for the step to the valence-band top and the gap's change on relaxing, and pydefect 0.10.1 for the correction", "known_error": "Seven anion vacancies' levels were 0.5 eV from measured ones on average; those tests had no larger supercell, no relaxation in the hybrid and no host whose gap r²SCAN closes. Any check of this hybrid's levels against measurement, here or in the notes, used r²SCAN's step from the supercell's highest filled level to the valence-band top. None was repeated with the hybrid's own step, which is used here. That step is calculated in our DFT code, and is taken to be the same in VASP."}, "notes": ["Charges from +2 to 0 were calculated, in a supercell of 48 atoms whose images lie 9.7 Å apart. There, at one mean-value k-point, away from Γ, VASP relaxed six defect structures with PBEsol, and then, with r²SCAN+rVV10, the best at each charge that the defect held. A relaxation stops, often at its first step in the second functional, once it is predicted to gain under 4 meV more in the first or 8 meV in the second, and that gain is counted. One that runs out of steps may have up to 50 meV left. The size correction (after Kumagai and Oba) uses a static permittivity of 12 to 22 by axis, from our DFT code's perturbation theory with r²SCAN. That functional gives this crystal next to no gap, so the permittivity is a rough one, from a coarse k-mesh that avoids the points of high symmetry.", "The values leave out spin–orbit coupling."], "caution": "Some of these results are doubtful; see the notes after them.", "values": {"host_band_gap_eV": 0.34, "stable_charges": [2, 0], "further_charges_may_be_stable": true, "transition_levels": [{"charges": "+2/0", "above_valence_band_eV": 0.13, "below_conduction_band_eV": 0.21}]}, "structure": {"origin_choice": 2, "cell": {"a": 3.794, "c": 4.767}, "sites": [["Sn", "2c", 0.25, 0.25, 0.2403], ["O", "2a", 0.75, 0.25, 0]], "relaxed_in": "r²SCAN+rVV10", "starting_structure": "a measured one from the Crystallography Open Database"}, "ground_state": {"method": "r²SCAN+rVV10", "program": "our DFT code", "energy_above_hull_meV_per_atom": 39, "magnetic_order": "none"}, "notes_on_the_results": {"notes": ["VASP then relaxed the perfect cell and three of the defect's structures in HSE06, on the same lattice but without dispersion forces. The perfect cell's atoms moved by up to 0.01 Å, which gained 0.02 eV, and the defect's structures were given the same moves beforehand. The valence-band top is the perfect cell's highest level, moved by HSE06's own step from its k-point to the true top. The gap of 0.34 eV is HSE06's by our DFT code on r²SCAN's structure, plus the 0.07 eV by which relaxing widened it in the crystal's own cell. The step from the perfect cell's highest filled level to the valence-band top is 0.27 eV, by two HSE06 runs in our DFT code: the relaxed perfect supercell at its one k-point, and the crystal's own cell on a k-mesh, with its atoms given that part of the supercell's moves which keeps the crystal's symmetry. Having only one k-point shifts that level, usually downwards through the exact exchange, and counting the step from it cancels that error.", "With r²SCAN+rVV10, VASP also relaxed the states that are stable or nearly so in a larger supercell, of 100 atoms whose images lie 12.3 Å apart, and corrected them likewise. That changed their energies by −0.01 eV at +2, 0.00 eV at +1 and +0.01 eV at 0. HSE06 wasn't run in that cell, and its energies at those charges are given the same changes.", "As the Fermi level rises through the gap, the defect's charge goes from +2 to 0. (+2/0) lies 0.13 eV above the valence-band top and 0.21 eV below the conduction-band bottom. It takes more than one electron at once, but there the charge +1 lies 0.05 eV higher, so near that a negative U isn't shown. No negative state was found to be stable in the gap.", "Counting from the valence-band top, the study from r²SCAN+rVV10's energies, in HSE06's gap of 0.27 eV on r²SCAN's structure, has (+2/0) at 0.09 eV. Not all of that study's levels are settled.", "At a charge of +2, its 4 nearest Sn (at first 2.21 Å away) move about 0.2 Å outwards, and its 4 nearest O (at first 2.68 Å away) move about 0.25 Å inwards. At a charge of 0, its 4 nearest Sn (at first 2.21 Å away) move about 0.05 Å inwards, and its 4 nearest O (at first 2.68 Å away) move by under 0.05 Å on average.", "The defect's own relaxation in HSE06 gained 0.01 eV at +2, 0.01 eV at +1 and 0.01 eV at 0.", "The following capture's numbers are only for information, and aren't settled, since one of its two states isn't counted as stable. At a charge of +1 the defect can capture a hole from the valence-band top, which frees 0.18 eV. The atoms then move, and give 0.54 eV to phonons, which is more than that, so it gives off no light. Of that relaxation, 0.14 eV is the correction for the cell's size, mostly for the ions' polarisation beyond it. The motion and its forces are only those within the cell. By the forces that set off that motion, the phonons' mean energy is 21 meV, and so the Huang–Rhys factor is 26. The two states' parabolas cross 0.06 eV up, which is the classical barrier to capture without light. Any error in HSE06's gap passes into these energies. This capture is at the level (+2/+1), 0.18 eV above the valence-band top and 0.16 eV below the conduction-band bottom. That isn't among the levels above, since the state at a charge of +1 misses being stable by 0.05 eV where it comes nearest. In that state, with one unpaired electron and 50% of the atoms' spin on four Sn, its 4 nearest Sn (at first 2.21 Å away) move about 0.05 Å outwards, and its 4 nearest O (at first 2.68 Å away) move about 0.05 Å inwards.", "No run was made at a negative charge, since the search stops where PBEsol shows no level of the defect's own for more electrons, so such a state isn't ruled out. That near the valence-band top, and at so high a charge, (+2/0) may not lie in the gap at all, given the error of the correction for the cell's size. Not every starting structure settled in the search for a distortion that traps an electron at a charge of +2, so a lower state at a charge of +1 may have been missed.", "The remaining notes are on the crystal's structure and ground state.", "Only estimates put some other structures of this formula higher, so one may still be lower. They rest partly on a stored DFT result in our DFT code's r²SCAN+rVV10, and partly on structures that a learned potential relaxed, and DFT didn't.", "The ground state's bands, in r²SCAN+rVV10, touch or overlap only slightly, and that functional can close a real gap."]}, "run_times": {"this_property": ["Our DFT code, r²SCAN single point, 2 runs (4 atoms): 3 s (150 k-points) and 3 s (588 k-points) on 4 vCPUs (AMD EPYC).", "Our DFT code, r²SCAN single point with band energies, 3 runs (4 atoms): from 3 s (320 k-points, bands at 12 k-points) to 4 s (320 k-points, bands at 175 k-points) on 4 vCPUs (AMD EPYC), summing to 10 s.", "Our DFT code, r²SCAN single point with band energies (4 atoms, 320 k-points, bands at 899 k-points): 4 s on 16 vCPUs (AMD EPYC).", "Our DFT code, HSE06 single point with band energies (4 atoms, 216 k-points, bands at 1 k-point): 10 s on 16 vCPUs (AMD EPYC).", "Our DFT code, r²SCAN DFPT permittivity and Born charges with their ground state (4 atoms, 108 k-points): 29 s on 4 vCPUs (AMD EPYC).", "Our DFT code, r²SCAN DFPT Γ-point phonons with their ground state (4 atoms, 108 k-points): 23 s on 4 vCPUs (AMD EPYC).", "pydefect, finite-size charge corrections, 12 runs: 2 to 3 s each on 4 vCPUs (AMD EPYC), summing to 28 s.", "Our DFT code, HSE06 single point of the perfect supercell for the step to the valence-band top (48 atoms, 1 k-point): 22 s on 16 vCPUs (Intel Xeon).", "Our DFT code, HSE06 single point with band edges, on the relaxed atoms, for the step to the valence-band top (4 atoms, 294 k-points): 13 s on 16 vCPUs (Intel Xeon).", "Our DFT code, HSE06 single point with band edges for the step to the valence-band top (4 atoms, 294 k-points): 7 s on 16 vCPUs (Intel Xeon).", "Its runs, timed or not, include those on the perfect crystal, and the semilocal search for the defect's structures."]}}